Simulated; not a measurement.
{"formula": "ZrTa3V8", "space_group": "P3m1", "property": "electric field gradients and quadrupole couplings", "method": {"name": "r²SCAN", "program": "dft", "known_error": "In our tests on 74 crystals, 83 quadrupole couplings of various elements lay typically 10% from the measured ones, and within 25% four times in five, though small ones can be far off."}, "notes": ["The gradients are for atoms at rest. Vzz is the tensor's principal value of largest size. A coupling is the size of eQVzz/h, for the isotope's tabulated quadrupole moment Q (Stone, IAEA, INDC(NDS)-0833, 2021). A site's number counts its element's sites in the structure's order.", "Spin–orbit coupling is left out, which can move the gradients at and beside Ta. In our tests it moved some heavy elements' by next to nothing, and Bi's in Bi₂Se₃ by over half."], "caution": "Some of these results are doubtful; see the notes after them.", "structure": {"cell": {"a": 5.092, "c": 8.16}, "sites": [["Zr", "1a", 0, 0, 0], ["Ta", "1a", 0, 0, 0.3805], ["Ta", "1b", "1/3", "2/3", 0.5005], ["Ta", "1b", "1/3", "2/3", 0.8697], ["V", "1c", "2/3", "1/3", 0.4383], ["V", "1c", "2/3", "1/3", 0.9367], ["V", "3d", 0.4965, 0.5035, 0.1926], ["V", "3d", 0.836, 0.164, 0.6825]], "relaxed_in": "r²SCAN", "starting_structure": "a calculated one from the Alexandria database"}, "values": {"sites": {"Zr": {"Vzz_1e21_V_per_m2": 0.23, "asymmetry": 0.0, "isotope": "91Zr", "quadrupole_coupling_size_MHz": 0.985, "highest_NQR_line_MHz": 0.296}, "Ta1": {"Vzz_1e21_V_per_m2": 5.58, "asymmetry": 0.0, "isotope": "181Ta", "quadrupole_coupling_size_MHz": 428, "highest_NQR_line_MHz": 91.7}, "Ta2": {"Vzz_1e21_V_per_m2": 2.87, "asymmetry": 0.0, "isotope": "181Ta", "quadrupole_coupling_size_MHz": 220, "highest_NQR_line_MHz": 47.2}, "Ta3": {"Vzz_1e21_V_per_m2": null}, "V1": {"Vzz_1e21_V_per_m2": 6.86, "asymmetry": 0.0, "Vzz_axis": "along c", "isotope": "51V", "quadrupole_coupling_size_MHz": 8.63, "highest_NQR_line_MHz": 1.85}, "V2": {"Vzz_1e21_V_per_m2": 3.16, "asymmetry": 0.0, "Vzz_axis": "along c", "isotope": "51V", "quadrupole_coupling_size_MHz": 3.97, "highest_NQR_line_MHz": 0.85}, "V3": {"Vzz_1e21_V_per_m2": 1.67, "asymmetry": 0.21, "Vzz_axis": "at 32° to its shortest bond (to V)", "isotope": "51V", "quadrupole_coupling_size_MHz": 2.1, "highest_NQR_line_MHz": 0.447}, "V4": {"Vzz_1e21_V_per_m2": -3.05, "asymmetry": 0.68, "Vzz_axis": "at right angles to c", "isotope": "51V", "quadrupole_coupling_size_MHz": 3.84, "highest_NQR_line_MHz": 0.782}}}, "ground_state": {"method": "r²SCAN", "program": "dft", "energy_above_hull_meV_per_atom": 33, "magnetic_order": "none"}, "notes_on_the_results": {"notes": ["In 10²¹ V/m², Vzz comes out as +0.11 (asymmetry 0.00) at Ta3. That isn't given as a value, since it changes much with the k-points.", "By Löwdin's projections, V1's d orbitals hold 4.05 electrons, and dxy + dx²−y² − (dxz + dyz)/2 − dz² is −0.25, with z along the axis of Vzz; V2's d orbitals hold 4.02 electrons, and dxy + dx²−y² − (dxz + dyz)/2 − dz² is −0.19, with z along the axis of Vzz; V4's d orbitals hold 4.02 electrons, and dxy + dx²−y² − (dxz + dyz)/2 − dz² is +0.07, with z along the axis of Vzz. These counts move charge from anions to cations, so they compare only between sites with like neighbours, and to about 0.03 electron. A positive imbalance makes Vzz more positive, but uneven p orbitals, which aren't counted, often outweigh it.", "At Zr, Ta1 and Ta2, a coarser mesh of k-points may change the gradient by up to a quarter, or by 0.04 × 10²¹ V/m² where it is small."]}, "run_times": {"this_property": ["r²SCAN single point with electric field gradients (12 atoms, 1,352 k-points): 21 s on 16 vCPUs (AMD EPYC).", "r²SCAN single point with electric field gradients (12 atoms, 576 k-points): 39 s on 4 vCPUs (AMD EPYC).", "r²SCAN single point (12 atoms, 576 k-points): 66 s on 4 vCPUs (AMD EPYC).", "Together these used 13 vCPU-minutes."]}}